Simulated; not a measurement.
{"formula": "Ba2SiSe4", "space_group": "P2_1/m", "property": "point defect", "of": {"defect": "interstitial H"}, "method": {"name": "r²SCAN+rVV10 supercell at one k-point, searched from several starting structures in PBEsol, corrected for its size, and set against HSE06's band edges", "program": "VASP 6.6.1, with our DFT code for the band edges and the permittivity, and pydefect 0.10.1 for the correction", "known_error": "Hydrogen's levels were 0.07 eV from measured ones on average in eight semiconductors, though in wide gaps it came out deep where a shallow state is also seen; formation energies were 0.5 eV off for Schottky and Frenkel pairs, nearly all in halides, and a like calculation of neutral oxygen vacancies was 0.8 eV off."}, "notes": ["Charges from +1 to −1 were calculated, in a supercell of 56 atoms whose images lie 11.8 Å apart. There, at one mean-value k-point, away from Γ, VASP relaxed eleven defect structures with PBEsol, and then, with r²SCAN+rVV10, the best at each charge that the defect held. A relaxation stops, often at its first step in the second functional, once it is predicted to gain under 4 meV more in the first or 8 meV in the second, and that gain is counted. One that runs out of steps may have up to 50 meV left. The size correction (after Kumagai and Oba) uses a static permittivity of 10.3 to 18.2 by axis.", "H₂ is taken as no richer than at 1000 K and 1 bar, and all else is at 0 K.", "Only its likeliest places were calculated, so a lower one may have been missed. Only the nearest neighbours are listed, so longer bonds may be left out. HSE06 often makes so wide a gap too narrow, by a few tenths of an eV or, in the widest, by over 2 eV, so levels may lie further from one edge or both than is given, and one just inside the true gap may be missed. The edges' error also passes into the formation energies of charged states, and of those with a shallow or localised carrier.", "The remaining notes are on the crystal's structure and ground state.", "The gap in r²SCAN+rVV10 is typically 20 to 30% too narrow, by our tests."], "caution": "Some of these results are doubtful; see the notes after them.", "structure": {"cell": {"a": 6.878, "b": 7.03, "c": 9.194, "beta": 109.24}, "sites": [["Ba", "2e", 0.2088, 0.25, 0.0415], ["Ba", "2e", 0.2956, 0.25, 0.5813], ["Si", "2e", 0.8007, 0.25, 0.2148], ["Se", "2e", 0.589, 0.25, 0.3595], ["Se", "2e", 0.6444, 0.25, 0.9534], ["Se", "4f", 0.0112, 0.5052, 0.277]], "relaxed_in": "r²SCAN+rVV10", "starting_structure": "a calculated one from the Materials Project"}, "values": {"host_band_gap_eV": 3.25, "stable_charges": [1, -1], "transition_levels": [{"charges": "+1/-1", "above_valence_band_eV": 1.58, "below_conduction_band_eV": 1.67}], "formation_energy_with_fermi_level_at_valence_band_top_eV": {"+1": 0.33, "-1": 3.5}, "formation_energy_with_fermi_level_in_mid_gap_eV": 1.87, "growth_for_these_energies": {"favours_the_defect": "most", "chemical_potentials_from_elements_at_0_K_eV": {"H": -0.71}, "in_equilibrium_with": ["H₂ gas at 1000 K and 1 bar"]}}, "ground_state": {"method": "r²SCAN+rVV10", "program": "our DFT code", "energy_above_hull_meV_per_atom": 0, "magnetic_order": "none"}, "notes_on_the_results": {"notes": ["Aligned by the mean electrostatic potential, HSE06's valence-band top lies 0.31 eV below r²SCAN+rVV10's, and its conduction-band bottom 0.18 eV above r²SCAN+rVV10's, whose gap is 2.76 eV with the supercell's settings. Unless it is said below, a deep level stays put while those edges move, so its depth changes by that edge's shift.", "The level (+1/−1) takes more than one electron at once (negative U), and there the charge 0 lies 0.55 eV higher with its hole self-trapped (and its self-interaction taken out).", "At a charge of +1, it has 1 Se at 1.63 Å. At a charge of −1, it has 1 Si at 1.55 Å.", "These further numbers aren't settled. The distortion that traps the hole costs 0.82 eV, so that its light would peak at 1.39 eV.", "With the Fermi level at the valence-band top, the formation energy is 2.46 eV at a charge of 0. By these runs that charge is never stable.", "The remaining notes are on the crystal's structure and ground state.", "Learned potentials relaxed some other structures of this formula and put them higher, and DFT didn't calculate them, so one may still be lower."]}, "run_times": {"this_property": ["Our DFT code, r²SCAN single point, 2 runs (14 atoms): 5 s (24 k-points) and 21 s (96 k-points) on 4 vCPUs.", "Our DFT code, r²SCAN single point with band energies, 4 runs (14 atoms): from 14 s (24 k-points, bands at 11 k-points) to 31 s (24 k-points, bands at 75 k-points) on 4 vCPUs, summing to 90 s.", "Our DFT code, HSE06 single point with band energies (14 atoms, 24 k-points, bands at 1 k-point): 2.8 min on 16 vCPUs (AMD EPYC).", "Our DFT code, r²SCAN DFPT Γ-point phonons, permittivity and Born charges with their ground state (14 atoms, 36 k-points, 96-point k-mesh for the density and further k-points of its own for the field's response): 2.9 min on 16 vCPUs (AMD EPYC).", "pydefect, finite-size charge corrections, 19 runs: 2 to 4 s each on 4 vCPUs (AMD EPYC), summing to 49 s.", "Its runs, timed or not, include those on the perfect crystal, and any on an element, but not those behind its hull of competing phases."]}}